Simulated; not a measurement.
{"formula": "ZnPdF5", "space_group": "C2/c", "property": "refractive index and optical absorption", "method": {"name": "r²SCAN by independent particles, moved to HSE06's gap, without excitons, local fields, phonons or spin–orbit coupling", "program": "dft", "known_error": "We have no test on magnets, and in our tests on 54 other crystals with direct gaps over 1.2 eV, it missed the refractive index measured below the gap by 3% on average."}, "notes": ["The onsets share the error of HSE06's gap. In our one test on a magnet of a 4d or 5d metal HSE06's gap was about 2 eV wider than the measured one, and in 44 magnetic insulators of 3d metals it missed by 0.7 eV on average.", "Coordinates of k are in the reciprocal axes of the conventional cell.", "The remaining notes are on the crystal's structure and ground state.", "r²SCAN can choose the wrong magnetic order, or give one to a crystal that really has none."], "caution": "Some of these results are doubtful; see the notes after them.", "structure": {"cell": {"a": 8.076, "b": 6.498, "c": 8.083, "beta": 115.07}, "sites": [["Zn", "4e", 0, 0.1062, 0.25], ["Pd", "4c", 0.25, 0.25, 0], ["F", "4e", 0, 0.7865, 0.25], ["F", "8f", 0.1148, 0.2985, 0.1477], ["F", "8f", 0.1994, 0.0442, 0.4941]], "relaxed_in": "r²SCAN", "starting_structure": "a calculated one from the Alexandria database"}, "values": {"refractive_index_at_long_wavelengths": 1.89, "electronic_permittivity": 3.66, "refractive_index_at_589_nm": 2.07, "refractive_index_at_589_nm_by_polarisation": {"along b": 1.73, "at 32° from a": 1.74, "at 57° from c": 2.74}, "birefringence_at_long_wavelengths": 0.588, "birefringence_at_589_nm": 1.009, "abbe_number": 4.7, "onset_of_direct_absorption_at_1_per_μm_eV": 3.01, "onset_above_band_gap_eV": 0.09, "onset_of_direct_absorption_at_10_per_μm_eV": 3.02, "direct_absorption_at_589_nm_per_μm": 0, "efficiency_of_an_ideal_solar_cell_0.5_μm_thick_by_direct_absorption_percent": 4.3}, "ground_state": {"method": "r²SCAN", "program": "dft", "energy_above_hull_meV_per_atom": 70, "magnetic_order": "antiferromagnetic"}, "notes_on_the_results": {"notes": ["Every transition is moved up by 1.71 eV, which makes the least direct gap 3.01 eV, as in HSE06. The band gap in HSE06 is 2.92 eV, and without phonons nothing is absorbed between the two.", "The transition across r²SCAN's least direct gap, at a point near k = (0.76, 0.04, −0.25), is weak: its Kane energy 2|p|²/m is 0.39 eV, as a mean over polarisations. No transition at that point up to 3.0 eV higher has a mean Kane energy of 1 eV. But absorption is strong just above that gap, so the transition across the least direct gap doesn't describe the edge.", "Some polarisation reaches 1 per μm at 3.01 eV, and at 3.94 eV all of them do, a spread of 0.93 eV. The first polarisation lies at 57° from a and the last along b, 90° apart.", "Up to 10 eV, the mean ε₂, smoothed, has peaks of 12 at 3.2 eV, 3.1 at 6.6 eV and 1.6 at 9.0 eV.", "The mean indices, the absorption, its onsets and the efficiency are from n and k averaged over the three principal polarisations, whose permittivities are the eigenvalues of the complex tensor. The electronic permittivity is the mean of those eigenvalues in the static limit, and so needn't be the mean index squared.", "Sunlight (AM1.5G) offers 2.3 mA/cm² above the band gap of 2.92 eV, of which a film 500 nm thick on a mirror, with no reflection at its front, absorbs 1.8 by direct transitions. With only the radiative loss of a perfect absorber with that gap, a film's efficiency would be 4.3%. That is as uncertain as the absorption near the edge.", "The shift exceeds the gap that it corrects, so the strength of the absorption near the edge is uncertain. Where that absorption is strong, the index is uncertain too, even at long wavelengths. In a magnet one shift for all transitions is crude, and those within an ion's own shell, which colour many such crystals, are missing.", "The remaining notes are on the crystal's structure and ground state.", "Another structure of this formula, one built by analogy with a form of ZnNiF₅, in space group P-1, lies 10 meV per atom below the crystal.", "Without a U, the gap in r²SCAN of a compound with moments on an open d shell can be several times too narrow."]}, "run_times": {"this_property": ["HSE06 single point with band energies (14 atoms, 45 k-points, bands at 9 k-points, spin-polarised): 55 s on 16 vCPUs (AMD EPYC).", "r²SCAN single point with independent-particle optics, 2 runs (14 atoms, 192 k-points, spin-polarised): 46 s (1 k-point for the optics, 29 empty bands) and 17 min (52 empty bands) on 16 vCPUs (AMD EPYC).", "Together these used 4.9 vCPU-hours."]}}